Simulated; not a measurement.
{"formula": "GdYb(PO4)2", "space_group": "I-4m2", "property": "band gap", "method": {"name": "HSE06, without phonons or spin–orbit coupling", "program": "dft", "known_error": "In our tests HSE06 gave no result for about one crystal in 500."}, "notes": ["The remaining notes are on the crystal's structure and ground state.", "r²SCAN binds trivalent Yb too weakly, by about 0.6 eV for each Yb atom beyond its usual error, and divalent YbCl₂ by 0.4, in our tests against measurement. It also puts Yb's filled 4f levels too high, which narrows the gap of a compound of divalent Yb or closes it.", "Beside the open 4f shell of trivalent Ce, Eu or Yb, the gap in r²SCAN usually opens at the 4f levels, and was 4 to 8 times too narrow in our tests on five oxides.", "r²SCAN can choose the wrong magnetic order, or give one to a crystal that really has none."], "structure": {"cell": {"a": 6.918, "c": 6.038}, "sites": [["Gd", "2a", 0, 0, 0], ["Yb", "2c", 0, 0.5, 0.25], ["P", "2b", 0, 0, 0.5], ["P", "2d", 0, 0.5, 0.75], ["O", "8i", 0.1761, 0, 0.6568], ["O", "8i", 0.3274, 0, 0.0892]], "relaxed_in": "r²SCAN", "starting_structure": "a calculated one from the Alexandria database"}, "values": {"band_gap_eV": null}, "ground_state": {"method": "r²SCAN", "program": "dft", "energy_above_hull_meV_per_atom": 4, "band_gap_eV": 0.81, "band_gap_with_spin_orbit_eV": 0.74, "magnetic_order": "antiferromagnetic"}, "notes_on_the_results": {"notes": ["HSE06 gave no result. The electrons did not reach self-consistency."]}, "run_times": {"this_property": ["HSE06 single point with band energies, with its SCF unconverged, 4 runs (48 atoms, 16 k-points, bands at 3 k-points, spin-polarised): 4.7 to 17 min each on 32 vCPUs (Intel Xeon), summing to 41 min.", "PBEsol+U single point, 2 runs (48 atoms, 2×2×2 k-mesh, spin-polarised): 5.0 min each on 4 vCPUs (Intel Xeon).", "PBEsol+U search for the lowest filling of the orbitals (48 atoms, 2×2×2 k-mesh, spin-polarised, light settings): 7.5 min on 16 vCPUs (Intel Xeon).", "Together these used 24 vCPU-hours."]}}